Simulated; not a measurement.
{"formula": "Pd2HfSn", "space_group": "Fm-3m", "property": "vacancy", "of": {"defect": "Sn vacancy", "charge": 0}, "method": {"name": "r²SCAN supercell, relaxed in a fixed cell", "program": "dft", "known_error": "In 25 pure metals the vacancy's energy was 0.3 eV from the measured one on average and up to 1.1 eV off; no alloy or metallic compound was checked, and of magnetic compounds only two oxides, whose O vacancies were 0.3 and 0.9 eV too high."}, "notes": ["It is in a supercell of 48 atoms that repeats every 9.3 Å.", "In the compound the chemical potential of Sn is at most its element's, and wherever it is lower, the vacancy costs less by as much.", "The values leave out spin–orbit coupling."], "caution": "Some of these results are doubtful; see the notes after them.", "values": {"formation_energy_with_its_atom_put_in_its_element_eV": 1.96, "the_same_with_no_atom_moved_eV": 2.58, "element_as": "grey Sn (space group Fd-3m)", "change_of_net_moment_muB": 0.0}, "structure": {"cell": {"a": 6.56}, "sites": [["Pd", "8c", 0.25, 0.25, 0.25], ["Hf", "4a", 0, 0, 0], ["Sn", "4b", 0.5, 0.5, 0.5]], "relaxed_in": "r²SCAN", "starting_structure": "a calculated one from the Materials Cloud three-dimensional crystals database, as copied in the data set Massive Atomic Diversity"}, "ground_state": {"method": "r²SCAN", "program": "dft", "energy_above_hull_meV_per_atom": 59, "magnetic_order": "none"}, "notes_on_the_results": {"notes": ["The energy with no atom moved is rough, since it adds the gain by relaxing as found on the relaxation's coarser k-points.", "Relaxing moves the nearest atoms: 8 Pd by 0.26 Å inwards on average; 6 Hf by 0.02 Å outwards.", "The final run's finer k-points lowered the vacancy's energy by 0.16 eV, which is included. One Pd lies 7.1 Å away, about as far as the supercell reaches, yet its bond to one Pd, which is 5.4 Å from the defect, goes from 3.28 to 3.08 Å. So the distortion may be that of the defect and its copies together, and a lone one's may differ. A learned potential (PET-OMat) gave DFT its first guess. It finds the crystal itself ready to distort, which may be its own error, so it didn't look for other minima, and one may be lower."]}, "run_times": {"this_property": ["The learned potential PET-OMat, relaxations of a supercell with a vacancy (47 atoms, 1 defect position): 18 s on 16 vCPUs (AMD EPYC).", "r²SCAN relaxation in a fixed cell, 2 runs (18 k-points): 34 s (47 atoms, 4 steps) and 41 s (48 atoms, 5 steps) on 16 vCPUs (AMD EPYC).", "r²SCAN single point, 5 runs: from 24 s (47 atoms, 18 k-points) to 2.3 min (47 atoms, 192 k-points) on 16 vCPUs (AMD EPYC), summing to 4.6 min.", "r²SCAN single point (4 atoms, 6×6×6 k-mesh): 7 s on 4 vCPUs (AMD EPYC).", "Together these used 99 vCPU-minutes.", "Its runs, timed or not, include those on the perfect crystal, but not any shared ones behind its element's energy."]}}